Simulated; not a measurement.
{"formula": "Cm2Se2S", "space_group": "Cmcm", "property": "band gap", "method": {"name": "HSE06, without phonons or spin–orbit coupling, but for the values that name the coupling", "program": "dft", "known_error": "We have no test on such magnets, and in our tests on four magnetic dioxides of actinides HSE06 missed the measured gap by 0.3 eV on average."}, "notes": ["The least direct gap is taken within one spin.", "HSE06's band edges were sought on its k-mesh, at points where the ground state's bands lie at or near their edges, and where its own levels pointed to a narrower gap. So a place that symmetry doesn't fix is usually taken from those bands, and is only rough.", "That is with the moments along c, and is only an estimate, since a magnet's band edges may be other states in the two methods.", "Coordinates of k are in the reciprocal axes of the conventional cell.", "The remaining notes are on the crystal's structure and ground state.", "Nearly all the compounds of Cm from which the hull is built are copies of like elements' compounds, so a missing competing phase is likelier than usual.", "r²SCAN+rVV10 can choose the wrong magnetic order, or give one to a crystal that really has none."], "values": {"band_gap_eV": 0.97, "gap_type": "indirect", "valence_top_at": "Γ", "conduction_bottom_at": "zone-boundary point k = (0, 1, 0)", "least_direct_gap_eV": 1.5, "least_direct_gap_at": "near k = (0, 0.67, 0)", "band_gap_with_spin_orbit_eV": 0.9}, "structure": {"cell": {"a": 4.04, "b": 13.298, "c": 9.614}, "sites": [["Cm", "4a", 0, 0, 0], ["Cm", "4c", 0, 0.2612, 0.25], ["Se", "8f", 0, 0.3515, 0.5662], ["S", "4c", 0, 0.9032, 0.25]], "relaxed_in": "r²SCAN+rVV10", "starting_structure": "a guess, made by putting other elements into another crystal's structure, with its cell estimated from like compounds, by learned potentials and a fit to DFT's volumes"}, "ground_state": {"method": "r²SCAN+rVV10", "program": "dft", "energy_above_hull_meV_per_atom": 14, "band_gap_eV": 0.55, "band_gap_with_spin_orbit_eV": 0.48, "magnetic_order": "ferrimagnetic"}, "notes_on_the_results": {"notes": ["Both edges belong to the spin of the positive moments.", "The gap with spin–orbit coupling is HSE06's, less the 0.07 eV that the coupling takes from the gap in r²SCAN+rVV10 on this structure.", "The remaining notes are on the crystal's structure and ground state.", "Its opposed Cm moments are equal, as in an antiferromagnet, and it counts as ferrimagnetic only because no symmetry relates their sites."]}, "run_times": {"this_property": ["HSE06 single point with band energies, 2 runs (10 atoms, 45 k-points, bands at 3 k-points, spin-polarised): 2.0 to 4.0 min each on 16 vCPUs.", "PBEsol+U single point, 2 runs (10 atoms, 12 k-points, spin-polarised): 7 to 13 s each on 4 vCPUs (Intel Xeon).", "PBEsol+U search for the lowest filling of the orbitals (10 atoms, 12 k-points, spin-polarised, light settings): 10 s on 4 vCPUs (Intel Xeon).", "Together these used 98 vCPU-minutes."]}}